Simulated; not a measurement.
{"formula": "Tl2PtRh2Se6", "space_group": "C2/m", "property": "orbital make-up of the electronic states", "method": {"name": "r²SCAN+rVV10, with Löwdin's projections of the states", "program": "our DFT code", "known_error": "In our tests on 61 crystals, our DFT code and VASP agreed within 0.05 eV on a centre and 1 point on a share nine times in ten, but another choice of orbitals often changes a share by 10 to 60% of itself, and typically moves a centre by 0.1 eV, or by 0.3 for an early metal's d and 0.7 for a metal's p."}, "notes": ["Our DFT code projects the states on free atoms' orbitals, made orthogonal by Löwdin's method, and our own script averages over energy, so counts and shares are approximate.", "A shell's centre is the mean energy of the middle 80% of its filled states, over all its element's atoms, and its marks are the means around their 10% and 90% points. Its count includes its share of the bonds, so a formally empty shell has one too.", "Energies are from the valence-band top, and states are counted down to −12 eV, or −17 for Tl 6s, Tl 6p and Se 4p. A shell may have gaps between its marks, so its centre is a mean and needn't be a level. Weight in a distant band can pull a mark far out, and the centre too.", "The shares of the highest filled and the lowest empty state are means over any states that are degenerate with them. Those within 0.3 eV can differ, since a flatter band nearby can outweigh that state.", "The rest of the states lies in shells that aren't named, such as most elements' outer s, or in no orbital, as between the atoms. Most metals' empty p shells aren't projected on, so their neighbours' counts and shares take in part of that weight.", "These states are calculated without spin–orbit coupling, which would split Pt 5d, Se 4p and Tl 6p.", "The remaining notes are on the crystal's structure and ground state.", "Without spin–orbit coupling, a narrow gap in r²SCAN+rVV10 of a compound of Sb, Te, Hg or Tl can be too wide as well as too narrow."], "structure": {"cell": {"a": 6.483, "b": 11.272, "c": 7.56, "beta": 106.92}, "sites": [["Tl", "4g", 0, 0.1664, 0], ["Pt", "2c", 0, 0, 0.5], ["Rh", "4h", 0, 0.3319, 0.5], ["Se", "4i", 0.2781, 0, 0.3246], ["Se", "8j", 0.2286, 0.1664, 0.6762]], "relaxed_in": "r²SCAN+rVV10", "starting_structure": "a calculated one from the Alexandria database"}, "values": {"filled_shells": {"Tl 6s": {"electrons_per_atom": 1.8, "centre_eV": -5.53, "lower_mark_eV": -7.3, "upper_mark_eV": -2.2}, "Tl 6p": {"electrons_per_atom": 1.0, "centre_eV": null, "lower_mark_eV": null, "upper_mark_eV": -1.2}, "Pt 5d": {"electrons_per_atom": 8.5, "centre_eV": -4.15, "lower_mark_eV": -5.8, "upper_mark_eV": -2.0}, "Rh 4d": {"electrons_per_atom": 8.0, "centre_eV": -2.69, "lower_mark_eV": -5.0, "upper_mark_eV": -1.0}, "Se 4p": {"electrons_per_atom": 4.3, "centre_eV": -3.56, "lower_mark_eV": -6.2, "upper_mark_eV": -0.9}}, "shares_within_0.3_eV_of_the_valence_band_top_percent": {"Se 4p": 61, "Rh 4d": 19, "Tl 6s": 9, "Pt 5d": 4, "Tl 6p": 3, "the rest": 3}, "shares_within_0.3_eV_of_the_conduction_band_bottom_percent": {"Tl 6p": 28, "Se 4p": 25, "Rh 4d": 21, "Pt 5d": 15, "Tl 6s": 1, "the rest": 11}, "shares_of_the_highest_filled_state_percent": {"Se 4p": 76, "Tl 6s": 16, "Rh 4d": 4, "Pt 5d": 2, "Tl 6p": 1, "the rest": 2}, "shares_of_the_lowest_empty_state_percent": {"Tl 6p": 32, "Rh 4d": 25, "Se 4p": 15, "Pt 5d": 14, "the rest": 15}}, "ground_state": {"method": "r²SCAN+rVV10", "program": "our DFT code", "energy_above_hull_meV_per_atom": 42, "magnetic_order": "none"}, "notes_on_the_results": {"notes": ["Part of Tl 6p lies far down, among the s bands, which pull its lower mark down to −13.8 eV, and can pull its centre too, which comes out at −5.75 eV, so neither is given as a value."]}, "run_times": {"this_property": ["Our DFT code, r²SCAN+rVV10 single point with density of states (11 atoms, 144 k-points, 800-point k-mesh for the density of states): 80 s on 16 vCPUs (Intel Xeon)."]}}